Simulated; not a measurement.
{"formula": "SnIrTe4", "space_group": "C2/m", "property": "orbital make-up of the electronic states", "method": {"name": "r²SCAN+rVV10, with Löwdin's projections of the states", "program": "our DFT code", "known_error": "In our tests on 61 crystals, our DFT code and VASP agreed within 0.05 eV on a centre and 1 point on a share nine times in ten, but another choice of orbitals often changes a share by 10 to 60% of itself, and typically moves a centre by 0.1 eV, or by 0.3 for an early metal's d and 0.7 for a metal's p."}, "notes": ["Our DFT code projects the states on free atoms' orbitals, made orthogonal by Löwdin's method, and our own script averages over energy, so counts and shares are approximate.", "A shell's centre is the mean energy of the middle 80% of its filled states, over all its element's atoms, and its marks are the means around their 10% and 90% points. Its count includes its share of the bonds, so a formally empty shell has one too.", "Energies are from the Fermi level, and states are counted down to −12 eV, or −17 for Sn 5s, Sn 5p, Te 5s and Te 5p. A shell may have gaps between its marks, so its centre is a mean and needn't be a level. Weight in a distant band can pull a mark far out, and the centre too.", "Densities of states are of both spins, and are converged to about 5%, except beside narrow peaks and in dips. Those at the Fermi level are averaged over about 0.1 eV, so beside a steep edge they take in its tail.", "The rest of the states lies in shells that aren't named, such as most elements' outer s, or in no orbital, as between the atoms. Most metals' empty p shells aren't projected on, so their neighbours' counts and shares take in part of that weight.", "These states are calculated without spin–orbit coupling, which would split Ir 5d, Sn 5p and Te 5p."], "structure": {"cell": {"a": 13.19, "b": 4.08, "c": 7.212, "beta": 120.82}, "sites": [["Sn", "2a", 0, 0, 0], ["Ir", "2d", 0, 0.5, 0.5], ["Te", "4i", 0.1245, 0, 0.7613], ["Te", "4i", 0.3623, 0, 0.6698]], "relaxed_in": "r²SCAN+rVV10", "starting_structure": "a calculated one from the Alexandria database"}, "values": {"filled_shells": {"Sn 5s": {"electrons_per_atom": 1.5, "centre_eV": -7.41, "lower_mark_eV": -12.2, "upper_mark_eV": -3.0}, "Sn 5p": {"electrons_per_atom": 2.3, "centre_eV": null, "lower_mark_eV": null, "upper_mark_eV": -1.0}, "Ir 5d": {"electrons_per_atom": 8.1, "centre_eV": -2.88, "lower_mark_eV": -5.0, "upper_mark_eV": -1.1}, "Te 5s": {"electrons_per_atom": 1.8, "centre_eV": -11.39, "lower_mark_eV": -12.8, "upper_mark_eV": -6.7}, "Te 5p": {"electrons_per_atom": 4.1, "centre_eV": -3.1, "lower_mark_eV": -5.9, "upper_mark_eV": -0.7}}, "states_at_the_fermi_level_per_eV_per_atom": 0.42, "mean_states_per_eV_per_atom_in_ranges_from_the_fermi_level": {"−1.5 to 0 eV": 0.71, "−0.3 to 0 eV": 0.55, "0 to 0.3 eV": 0.29, "0 to 1.5 eV": 0.3}, "shares_at_the_fermi_level_percent": {"Te 5p": 78, "Ir 5d": 12, "Sn 5p": 4, "Te 5s": 2, "Sn 5s": 1, "the rest": 3}, "states_at_the_fermi_level_per_eV_per_atom_of_its_element": {"Sn 5s": 0.024, "Sn 5p": 0.11, "Ir 5d": 0.29, "Te 5s": 0.013, "Te 5p": 0.49}}, "ground_state": {"method": "r²SCAN+rVV10", "program": "our DFT code", "energy_above_hull_meV_per_atom": 32, "magnetic_order": "none"}, "notes_on_the_results": {"notes": ["Part of Sn 5p lies far down, among the s bands, which pull its lower mark down to −11.8 eV, and can pull its centre too, which comes out at −4.52 eV, so neither is given as a value.", "Within 1.5 eV of the Fermi level the density of states, per eV and atom and averaged over about 0.1 eV, is highest (1.07) at −1.25 eV. Within 1.5 eV of the Fermi level it is lowest (0.19) at +0.50 eV."]}, "run_times": {"this_property": ["Our DFT code, r²SCAN+rVV10 single point with density of states (6 atoms, 10×10×10 k-mesh, 19×19×19 k-mesh for the density of states): 84 s on 16 vCPUs (AMD EPYC)."]}}